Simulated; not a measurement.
{"formula": "Ni21Sn2B6", "space_group": "Fm-3m", "property": "relaxed structure and formation energy", "method": {"name": "r²SCAN", "program": "dft", "known_error": "On magnetic metals in our tests, it missed measured formation enthalpies by 0.08 eV per atom and volumes by 2% on average."}, "notes": ["A learned potential took the relaxation's first steps, and DFT finished it. No distortion of lower symmetry was looked for, except any that an order of spins or orbitals brings, so the crystal may be unstable against one.", "The values with spin–orbit coupling rest on a further run, with no atom moved and the spins started along c. All the others leave it out.", "The hull is built from a list of measured and predicted phases of these elements, in the same method. Most of those were relaxed by a learned potential and then loosely by DFT, which in a few left the potential's cell as it was.", "In our tests the cohesive energies of 22 transition metals missed by 0.4 eV per atom on average, and a compound carries its elements' errors in proportion.", "The states at the Fermi level are averaged over about 0.1 eV.", "A label such as Ni1 counts that element's sites, in the structure's order.", "Our list of phases has no other structure of this formula, so none was compared.", "r²SCAN puts grey tin, the reference for Sn, about 0.1 eV per atom too far below white tin, the metal (against the real difference in Mehl et al., arXiv:2010.07168). So a metal's formation energy can be about 0.1 eV too high for each Sn atom, as our fit to measured intermetallics also finds, with a wide scatter. That changes its energy above the hull only where elemental Sn is a competing phase.", "r²SCAN can give a metal moments that are too large, or that the real one lacks, and can choose the wrong order."], "structure": {"cell": {"a": 10.486}, "sites": [["Ni", "4a", 0, 0, 0], ["Ni", "32f", 0.3853, 0.3853, 0.3853], ["Ni", "48h", 0, 0.1682, 0.1682], ["Sn", "8c", 0.25, 0.25, 0.25], ["B", "24e", 0.2723, 0, 0]], "relaxed_in": "r²SCAN", "before_relaxation": {"source": "a calculated one from the Materials Project", "space_group": "Fm-3m", "cell": {"a": 10.487}, "sites": [["Ni", "4a", 0, 0, 0], ["Ni", "32f", 0.3853, 0.3853, 0.3853], ["Ni", "48h", 0, 0.1681, 0.1681], ["Sn", "8c", 0.25, 0.25, 0.25], ["B", "24e", 0.2724, 0, 0]]}}, "values": {"formation_energy_eV_per_atom": -0.261, "energy_above_hull_meV_per_atom": 0, "cohesive_energy_eV_per_atom": 5.14, "band_gap_eV": 0.0, "states_at_fermi_level_per_eV_per_atom": 0.55, "unenhanced_sommerfeld_coefficient_mJ_per_K2_per_mol_of_atoms": 1.29, "density_g_per_cm3": 8.84, "volume_Å3_per_atom": 9.94, "magnetic_order": "ferromagnetic", "kind_of_order_is_decided_in_this_method": true, "net_moment_μB_per_formula_unit": 1.45, "formation_energy_with_spin_orbit_eV_per_atom": -0.261, "band_gap_with_spin_orbit_eV": 0.0, "states_at_fermi_level_with_spin_orbit_per_eV_per_atom": 0.55, "dimensions_of_bonding": 3, "is_polar": false, "nearest_neighbours_Å": {"Ni–B": 2.07, "Ni–Ni": 2.41, "Ni–Sn": 2.46}, "neighbours": {"Ni1": "12 Ni at 2.49 Å", "Ni2": "3 B at 2.07 Å, 9 Ni (3 at 2.41 and 6 at 2.64 Å) and 1 Sn at 2.46 Å", "Ni3": "2 B at 2.07 Å (154° apart), 10 Ni (1 at 2.43, 5 at 2.49 and 4 at 2.64 Å) and 2 Sn at 2.89 Å", "Sn": "16 Ni (4 at 2.46 and 12 at 2.89 Å)", "B": "8 Ni at 2.07 Å [BNi₈ square antiprism]"}, "lowest_mixture_of_other_formulas": [{"formula": "Ni3B", "space_group": "Pnma", "share_of_atoms": 0.828, "formation_energy_eV_per_atom": -0.241, "structure_is_from": "the Materials Project"}, {"formula": "Ni3Sn2", "space_group": "Pnma", "share_of_atoms": 0.172, "formation_energy_eV_per_atom": -0.215, "structure_is_from": "the Materials Project"}], "energy_above_that_mixture_meV_per_atom": -24}, "notes_on_the_results": {"notes": ["The formation energy is relative to ferromagnetic fcc Ni, grey Sn and α-rhombohedral B.", "The relaxed crystal is itself among the listed phases, one from the Materials Project, and the Materials Project or the COD lists a sample in its space group."]}, "run_times": {"relaxation_and_ground_state": ["The learned potential PET-OMat, first guess at the structure, which DFT may not use (29 atoms): 8 s on 4 vCPUs (AMD EPYC).", "r²SCAN single point, 3 runs (29 atoms): from 47 s (6×6×6 k-mesh, light settings) to 2.9 min (7×7×7 k-mesh, spin-polarised) on 4 vCPUs, summing to 5.8 min.", "r²SCAN single point, 7 runs (spin-polarised): from 19 s (29 atoms, 6×6×6 k-mesh, light settings) to 4.3 min (116 atoms, 64 k-points, light settings) on 16 vCPUs, summing to 13 min.", "r²SCAN single point (116 atoms, 128 k-points, spin-polarised): 16 min on 32 vCPUs (AMD EPYC).", "r²SCAN relaxation (29 atoms, 5×5×5 k-mesh, spin-polarised, 4 steps): 12 s on one H100 GPU.", "r²SCAN single point with band energies (29 atoms, 8×8×8 k-mesh, bands at 47 k-points, spin-polarised): 60 s on 16 vCPUs (AMD EPYC).", "r²SCAN single point with density of states (29 atoms, 4×4×4 k-mesh, 8×8×8 k-mesh for the density of states, spin-polarised): 46 s on 16 vCPUs (AMD EPYC).", "r²SCAN+SOC single point with density of states (29 atoms, 4×4×4 k-mesh, 8×8×8 k-mesh for the density of states): 17 min on 16 vCPUs (Intel Xeon).", "Together these used 17 vCPU-hours and 12 s of an H100."]}}